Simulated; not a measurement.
{"formula": "Ca3Al2Si3O12", "space_group": "Ia-3d", "property": "a first look at the mean thermal expansion and, from orthorhombic up, each axis's", "method": {"name": "quasi-harmonic phonons in a learned potential, starting from the crystal as relaxed in r²SCAN", "program": "the learned potential PET-MAD", "settings": {"potential": "PET-MAD"}, "run_in": "PET-MAD", "by_quantity": ["bulk modulus: PET-MAD, Reuss's bound at 300 K, on a structure that the potential relaxed and DFT didn't", "Grüneisen parameter, linear thermal expansion: PET-MAD, quasi-harmonic to first order, on a structure that the potential relaxed and DFT didn't, at 300 K", "heat capacity: PET-MAD, quasi-harmonic to first order, at constant pressure, on a structure that the potential relaxed and DFT didn't, at 300 K", "mean linear thermal expansion: PET-MAD, quasi-harmonic to first order, on a structure that the potential relaxed and DFT didn't"], "in_general": "The potential, not DFT, relaxes the crystal, whose phonons are calculated with it pulled and pushed. Grüneisen's relation gives the expansion, at the volume of 0 K. A potential's phonons can change erratically with strain. Which axis expands most is often wrong. The potential gives the forces and stresses. Our own scripts relax the crystal and take its compliance and force constants by finite differences, phonopy interpolates those, and the scripts sum over the modes.", "caveats": ["This first-order formula was chosen here over the full quasi-harmonic one because it matched measured expansions better, and this crystal may have been among those compared."]}, "values": {"mean_linear_thermal_expansion_at_300_K_by_a_learned_potential_in_10⁻⁶/K": 7.3, "mean_linear_thermal_expansion_from_300_to_1000_K_by_a_learned_potential_in_10⁻⁶/K": 9.1, "mean_Grüneisen_parameter_at_300_K_by_a_learned_potential": 1.27, "thermal_pressure_coefficient_at_300_K_by_a_learned_potential_in_MPa/K": 3.38, "Reuss_bulk_modulus_at_300_K_by_a_learned_potential_in_GPa": "152.9 (and 159.9 at 0 K without vibrations)", "heat_capacity_at_constant_pressure_at_300_K_by_a_learned_potential_in_J/(K·mol_of_atoms)": 17.0, "thermal_expansion_along_a_at_300_K_by_a_learned_potential_in_10⁻⁶/K": 7.3, "thermal_expansion_along_b_at_300_K_by_a_learned_potential_in_10⁻⁶/K": 7.3, "thermal_expansion_along_c_at_300_K_by_a_learned_potential_in_10⁻⁶/K": 7.3}, "structure": {"cell": {"a": 11.846}, "sites": [["Ca", "24c", 0.125, 0, 0.25], ["Al", "16a", 0, 0, 0], ["Si", "24d", 0.375, 0, 0.25], ["O", "96h", 0.0383, 0.0451, 0.6512]], "relaxed_in": "r²SCAN", "starting_structure": "a measured one from the Crystallography Open Database"}, "notes_on_the_results": {"notes": ["Thermal expansion, quasi-harmonic to first order, in the learned potential PET-MAD, which learned r²SCAN. The potential itself relaxed the crystal, to 10.40 Å³ per atom, and every value here is for that structure, which DFT didn't relax. The phonons are on a dense mesh, with the crystal pulled and pushed a little. It leaves out electrons, spins, defects, melting and other changes of phase, and any anharmonicity beyond the modes' shift with strain.", "At 300 K the mean linear coefficient is 7.3 × 10⁻⁶/K. The mean coefficient is 2.3 at 100 K, 5.5 at 200 K, 8.3 at 400 K, 8.9 at 500 K, 9.5 at 700 K, 9.8 at 1000 K and 10.0 at 1300 K, and averages 9.1 from 300 to 1000 K. The modes and the stiffness are kept as at 0 K, so a real crystal's coefficient usually rises further when hot.", "At 300 K the coefficient is the mean Grüneisen parameter, 1.27, times the heat capacity, 2.66 J/(K cm³), over three times the bulk modulus, 154.8 GPa by Reuss's bound, all at the volume that zero-point motion gives at 0 K. The first two multiply to the thermal pressure coefficient, by which the pressure rises at fixed volume: 3.38 MPa/K.", "The lowest third of the modes, at 233 cm⁻¹ on average and with 41% of their kinetic energy on O, have a Grüneisen parameter of 1.52, and add 3.9 × 10⁻⁶/K to the mean coefficient. For the middle third (415 cm⁻¹, 67% on O) those are 1.16 and 2.4, and for the highest (734 cm⁻¹, 72% on O) 0.91 and 1.0.", "Zero-point motion changes the static crystal's volume by +0.92%, and warming to 300 K by a further +0.34%. That takes the bulk modulus from the static crystal's 159.9 GPa to 152.9. The heat capacity at 300 K is 16.8 J/(K·mol of atoms) at constant volume, and 17.0 at constant pressure."]}, "run_times": {"this_calculation": ["The learned potential PET-MAD, relaxation (80 atoms): 15 s on 4 vCPUs (AMD EPYC).", "The learned potential PET-MAD, relaxation, and quasi-harmonic phonons in supercells (80-atom unit cell): 3.4 min on 16 vCPUs (AMD EPYC).", "Together these used 56 vCPU-minutes."]}}